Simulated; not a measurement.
{"formula": "EuZnGe", "space_group": "P6_3/mmc", "property": "optical response and colour of a metal", "method": {"name": "r²SCAN", "program": "dft", "known_error": "In our tests on 21 metals, its reflectance near 633 nm missed the measured one by 4 percentage points in the median, but by 19 to 28 in copper, TiN and AuAl₂, and in an earlier test by 38 in VN."}, "notes": ["The spectrum is that of independent particles, without local fields or spin–orbit coupling. The free electrons' damping isn't calculated, but taken as 0.1 eV. The transitions between bands are smeared by 0.1 eV, and their lifetimes, which would smooth peaks and dips, are left out.", "A reflectance is a flat surface's at normal incidence, and the colour is that of its mirror reflection in daylight. They and ε are means over polarisations. The film is free-standing and has that mean ε, and the sunlight is AM1.5G. The sphere is far smaller than the wavelength, and a value for a range is a mean over photon energy.", "These are the figures of the magnetic order that is given, and can change much with that order. The plasma energy and colour can be far off if the moments are false. r²SCAN misplaces the f levels of Eu, so the transitions from or to them are unreliable.", "The lowest plasmon is taken as the first energy at which ε₁ rises through zero with an ε₂ under 2, or under 5 if that zero is sharp. The strongest peak of energy loss can lie far higher. Over 8 eV ε₁ often grazes zero, so the plasmon can be many eV wide, and another zero could have counted. Its energy hasn't been tested against measurement.", "The remaining notes are on the crystal's structure and ground state.", "r²SCAN puts Eu's filled 4f levels too high, which narrows the gap of a compound of divalent Eu or closes it, and its volume can be 5% too small.", "r²SCAN can choose the wrong magnetic order in a metal."], "values": {"unscreened_plasma_energy_of_free_electrons_eV": 2.21, "least_unscreened_plasma_energy_over_polarisations_eV": 1.7, "polarisation_of_plasmon_and_onset": "across c", "lowest_plasmon_eV": 12.86, "interband_onset_eV": null, "reflectance_percent": {"450 nm": 42, "550 nm": 47, "633 nm": 49, "650 nm": 50}, "permittivity_at_633_nm": {"ε1": 6.1, "ε2": 19}, "interband_ε2": {"0.5 eV": 28, "0.75 eV": 11, "1 eV": 9.0, "1.25 eV": 12, "1.5 eV": 14, "2 eV": 18, "3 eV": 9.0, "5 eV": 7.9}, "colour_CIELAB": {"L*": 74, "a*": -2, "b*": 5, "C*": 5}, "sunlight_absorbed_by_an_opaque_piece_percent": 55, "daylight_through_a_10_nm_film_percent": 26, "width_of_hyperbolic_range_eV": 0.0, "absorption_of_a_small_sphere_in_water_um2_per_um3": {"400 to 700 nm": 16, "700 to 1350 nm": 4.1}, "mean_interband_ε2_from_800_to_2500_nm": 13}, "structure": {"cell": {"a": 4.279, "c": 8.6}, "sites": [["Eu", "2a", 0, 0, 0], ["Zn", "2c", "1/3", "2/3", 0.25], ["Ge", "2d", "1/3", "2/3", 0.75]], "relaxed_in": "r²SCAN", "starting_structure": "a calculated one from the Materials Project"}, "ground_state": {"method": "r²SCAN", "program": "dft", "energy_above_hull_meV_per_atom": 0, "magnetic_order": "ferromagnetic"}, "notes_on_the_results": {"notes": ["The free electrons' plasma energy is 2.21 eV (2.4 across c and 1.7 along c). The plasmon is given for light polarised across c, where the crystal conducts best. That polarisation's ε₁ first rises through zero at 0.76 eV, but with an ε₂ of 13 that is too damped to count as a plasmon. The lowest zero that is sharp, or has little loss, is the plasmon at 12.86 eV.", "Up to 8 eV, the mean ε₂ of the transitions between bands has local peaks of 20 at 1.8 eV and 13 at 3.8 eV. For light polarised across c, the ε₂ of the transitions between bands is already over 1 at 0.3 eV, the lowest energy that is looked at, so no onset is given. A clear window, in which it stays under 1 just above the plasmon, is looked for only where the plasmon lies under 5 eV.", "At 633 nm, depending on the polarisation, it reflects 51% across c and 46% along c, a contrast of 5 points.", "The absorption of a small sphere of it in water has no strong, clear peak between 0.5 and 5 eV, but rises to 63 μm² per μm³ by 5 eV. The sphere's plasmon needs ε₁ near −3.5 and a small ε₂.", "From 3.86 eV to 5.94 eV, ε₁ is negative for one polarisation and positive for another, and that is the widest of several such stretches. But to count as hyperbolic it has to be larger in size than ε₂ in both, and no such range is 0.05 eV wide. Within that stretch it comes nearest at 4.66 eV, where ε is −3.3 + 10i across c and 3.1 + 9.3i along c."]}, "run_times": {"this_property": ["r²SCAN single point with independent-particle optics (6 atoms, 864 k-points, 63 empty bands, spin-polarised): 52 min on 4 vCPUs (AMD EPYC)."]}}